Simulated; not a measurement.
{"formula": "SrSe", "space_group": "P6_3/mmc", "property": "orbital make-up of the electronic states", "method": {"name": "r²SCAN+rVV10, with Löwdin's projections of the states", "program": "our DFT code", "known_error": "In our tests on 61 crystals, our DFT code and VASP agreed within 0.05 eV on a centre and 1 point on a share nine times in ten, but another choice of orbitals often changes a share by 10 to 60% of itself, and typically moves a centre by 0.1 eV, or by 0.3 for an early metal's d and 0.7 for a metal's p."}, "notes": ["Our DFT code projects the states on free atoms' orbitals, made orthogonal by Löwdin's method, and our own script averages over energy, so counts and shares are approximate.", "A shell's centre is the mean energy of the middle 80% of its filled states, over all its element's atoms, and its marks are the means around their 10% and 90% points. Its count includes its share of the bonds, so a formally empty shell has one too.", "Energies are from the valence-band top, and states are counted down to −17 eV. A shell may have gaps between its marks, so its centre is a mean and needn't be a level. Weight in a distant band can pull a mark far out, and the centre too.", "The shares of the highest filled and the lowest empty state are means over any states that are degenerate with them. Those within 0.3 eV can differ, since a flatter band nearby can outweigh that state.", "The rest of the states lies in shells that aren't named, such as most elements' outer s, or in no orbital, as between the atoms. Most metals' empty p shells aren't projected on, so their neighbours' counts and shares take in part of that weight.", "The empty d shell of Sr is projected on for the shares, and not for the counts.", "The d shell of Sr is wide enough to take in part of the neighbours' states, so its weight in the filled states can be too high.", "These states are calculated without spin–orbit coupling, which would split Se 4p.", "The remaining notes are on the crystal's structure and ground state.", "The gap in r²SCAN+rVV10 is typically 20 to 30% too narrow, by our tests."], "values": {"filled_shells": {"Se 4p": {"electrons_per_atom": 5.5, "centre_eV": -1.29, "lower_mark_eV": -2.2, "upper_mark_eV": -0.6}}, "shares_within_0.3_eV_of_the_valence_band_top_percent": {"Se 4p": 93, "Sr 4d": 5, "the rest": 2}, "shares_within_0.3_eV_of_the_conduction_band_bottom_percent": {"Sr 4d": 92, "Se 4p": 2, "the rest": 6}, "shares_of_the_highest_filled_state_percent": {"Se 4p": 99, "the rest": 1}, "shares_of_the_lowest_empty_state_percent": {"Sr 4d": 94, "Se 4p": 1, "the rest": 5}}, "structure": {"cell": {"a": 4.329, "c": 7.586}, "sites": [["Sr", "2a", 0, 0, 0], ["Se", "2c", "1/3", "2/3", 0.25]], "relaxed_in": "r²SCAN+rVV10", "starting_structure": "a calculated one from the Alexandria database"}, "ground_state": {"method": "r²SCAN+rVV10", "program": "our DFT code", "energy_above_hull_meV_per_atom": 96, "magnetic_order": "none"}, "notes_on_the_results": {"notes": ["The remaining notes are on the crystal's structure and ground state.", "The crystal lies 96 meV per atom above another structure of this formula, a measured one (COD 9008729) in space group Fm-3m."]}, "run_times": {"this_property": ["Our DFT code, r²SCAN+rVV10 single point with density of states, 2 runs (4 atoms, 196 k-points, 1,800-point k-mesh for the density of states): 13 s each on 4 vCPUs (AMD EPYC).", "Of these, the runs added for the analysis of the shells (methods run: r²SCAN+rVV10) used 52 vCPU-seconds.", "Of these, the runs added for the analysis of the band edges (methods run: r²SCAN+rVV10) used 52 vCPU-seconds.", "A calculation may also rest on runs that weren't added for it."]}}